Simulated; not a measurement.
{"formula": "Ag10Si3S11", "space_group": "P-1", "property": "point defect", "of": {"defect": "Si on S's site", "site": ["S", "2i", 0.285, 0.1564, 0.609]}, "method": {"name": "DD-RSH-CAM supercell at one k-point, with the atoms held where r²SCAN left them after a search in PBEsol, and corrected for its size", "program": "VASP 6.6.1, with our DFT code for the band gap and the permittivities, and pydefect 0.10.1 for the correction"}, "notes": ["VASP then ran DD-RSH-CAM on four of the defect's structures and on the perfect cell, with the atoms held. Those are the states that were stable in r²SCAN or might become so, and the hybrid hasn't tested any other charge. The valence-band top is the perfect cell's highest level, moved by r²SCAN's step from its k-point to the true top, and the gap of 2.4 eV is DD-RSH-CAM's by our DFT code. DD-RSH-CAM's share of exact exchange falls from 100% at short range to 15% at long range, which is the inverse of the crystal's electronic permittivity, and is half way between at 0.4 Å.", "Only the nearest neighbours are listed, so longer bonds may be left out.", "The remaining notes are on the crystal's structure and ground state.", "r²SCAN puts Cu's and Ag's filled d levels too high, so such a compound's gap is typically 0.6 to 1.1 eV too narrow, and can close."], "caution": "Some of these results are doubtful; see the notes after them.", "values": {"host_band_gap_eV": 2.42, "stable_charges": null, "transition_levels": [{"charges": "+1/0", "above_valence_band_eV": null, "below_conduction_band_eV": null}, {"charges": "0/-2", "above_valence_band_eV": null, "below_conduction_band_eV": null}]}, "structure": {"cell": {"a": 6.433, "b": 12.389, "c": 13.569, "alpha": 68.7, "beta": 80.06, "gamma": 79.15}, "sites": [["Ag", "2i", 0.0087, 0.2668, 0.3129], ["Ag", "2i", 0.0588, 0.687, 0.4706], ["Ag", "2i", 0.1143, 0.9625, 0.6534], ["Ag", "2i", 0.2051, 0.5852, 0.0357], ["Ag", "2i", 0.2349, 0.4007, 0.8316], ["Ag", "2i", 0.2864, 0.8375, 0.1225], ["Ag", "2i", 0.2851, 0.3615, 0.6297], ["Ag", "2i", 0.3278, 0.0234, 0.9009], ["Ag", "2i", 0.3916, 0.9674, 0.2989], ["Ag", "2i", 0.3367, 0.7308, 0.8108], ["Si", "2i", 0.1938, 0.1793, 0.0639], ["Si", "2i", 0.3024, 0.5137, 0.3021], ["Si", "2i", 0.4845, 0.2094, 0.4604], ["S", "2i", 0.0168, 0.5258, 0.6647], ["S", "2i", 0.0312, 0.3285, 0.1049], ["S", "2i", 0.1053, 0.0175, 0.1782], ["S", "2i", 0.1111, 0.2021, 0.911], ["S", "2i", 0.1945, 0.8639, 0.5141], ["S", "2i", 0.285, 0.1564, 0.609], ["S", "2i", 0.3232, 0.6796, 0.3084], ["S", "2i", 0.3954, 0.1718, 0.3365], ["S", "2i", 0.4704, 0.4962, 0.1577], ["S", "2i", 0.4705, 0.8186, 0.9456], ["S", "2i", 0.4819, 0.3963, 0.4295]], "relaxed_in": "r²SCAN", "starting_structure": "a calculated one from the Materials Project"}, "ground_state": {"method": "r²SCAN", "program": "our DFT code", "energy_above_hull_meV_per_atom": 0, "magnetic_order": "none"}, "notes_on_the_results": {"notes": ["Charges from +2 to −2 were calculated, in a supercell of 96 atoms whose images lie 12.8 Å apart. There, at one mean-value k-point, away from Γ, VASP relaxed 18 defect structures with PBEsol, and then, with r²SCAN, the best at each charge that the defect held. A relaxation stops, often at its first step in the second functional, once it is predicted to gain under 4 meV more in the first or 8 meV in the second, and that gain is counted. One that runs out of steps may have up to 50 meV left. The size correction (after Kumagai and Oba) uses a static permittivity of 11.3 to 14.7 by axis. Of three sites it is on the one that is lowest at a charge of −2, by 0.06 and 0.56 eV in PBEsol. Its other charges were started only there, and on another site its levels may differ. Of the eleven sites that S has, only three were calculated.", "A charge of +2 isn't counted, since its last carriers may belong to the host, and stay near the defect only in so small a cell. But it may be a real state of the defect.", "As the Fermi level rises through the gap, the defect's charge seems to go from +2 to +1, then 0, then −2. (+2/+1) isn't settled, and came out 0.03 eV above the valence-band top and 2.39 eV below the conduction-band bottom. (+1/0) isn't settled, and came out 0.48 eV above the valence-band top and 1.93 eV below the conduction-band bottom. (0/−2) isn't settled: at a charge of −1, the search for a trapped hole found only one that has at most a quarter of its orbital on any one atom, and whose depth this method can't give. Such a carrier can still be a small polaron that one atom shares with its neighbours. By r²SCAN or r²SCAN+rVV10, with the self-interaction taken out, most that we examined had over two thirds of their orbital on seven atoms. Whatever that state's energy, the charges 0 and −2 cross 1.59 eV above the valence-band top and 0.83 eV below the conduction-band bottom. The charge of 0 may not be stable at all, since the state at a charge of −1 may lie lower.", "Counting from the valence-band top, the study from r²SCAN's energies, in HSE06's gap of 2.0 eV, has (+1/0) at 0.43 eV; (0/−2) unsettled at 1.41 eV. That puts (+1/0) 1.58 eV below HSE06's conduction-band bottom. Not all of that study's levels are settled.", "At a charge of −2, it has 1 Si at 2.29 Å and 5 Ag at 2.45 to 2.57 Å, where S had 1 Si at 2.15 Å and 4 Ag at 2.56 to 2.74 Å, and lies 0.3 Å off the site, and 2 Ag atoms have moved 0.9 to 1.1 Å off their sites. At a charge of 0, it has 1 Si at 2.31 Å and 4 Ag at 2.39 to 2.58 Å, where S had 1 Si at 2.15 Å and 4 Ag at 2.56 to 2.74 Å, and one Ag atom has moved 1.1 Å off its site. At a charge of +1, with one unpaired electron and 49% of the atoms' spin on one Si and two Ag, it has 1 Si at 2.30 Å and 4 Ag at 2.40 to 2.62 Å, where S had 1 Si at 2.15 Å and 4 Ag at 2.56 to 2.74 Å, and one Ag atom has moved 1.1 Å off its site. At a charge of +2, it has 1 Si at 2.30 Å and 4 Ag at 2.40 to 2.61 Å, where S had 1 Si at 2.15 Å and 4 Ag at 2.56 to 2.74 Å, and one Ag atom has moved 1.0 Å off its site.", "That near the valence-band top, and at so high a charge, (+2/+1) may not lie in the gap at all, given the error of the correction for the cell's size.", "The study in r²SCAN has these doubts, which the hybrid hasn't tested. A separate search, for the crystal's doping limits, found this defect lower, with a formation energy at the valence-band top of 4.40 eV at a charge of −1, though perhaps on another site. So a stable charge or a level may be missing or wrong here.", "The remaining notes are on the crystal's structure and ground state.", "The crystal's relaxation moved far from the starting structure."], "on_the_method": {"known_error": "This sort of defect wasn't checked systematically, but donors' levels deeper than 0.1 eV were 0.4 eV from measured ones on average, and anion vacancies' 0.2 eV."}}, "run_times": {"this_property": ["Our DFT code, r²SCAN DFPT permittivity and Born charges with their ground state (48 atoms, 24 k-points, further k-points of its own for the field's response): 11 min on 16 vCPUs (Intel Xeon).", "Our DFT code, RPA@r²SCAN dielectric matrix at one q-point with its ground state (48 atoms, 2 k-points, 4,101 empty bands, 100 eV screening cutoff): 14 min on 16 vCPUs (Intel Xeon).", "Our DFT code, DD-RSH-CAM single point (48 atoms, 6 k-points): 4.3 min on 32 vCPUs (Intel Xeon).", "Our DFT code, DD-RSH-CAM's screened stand-in single point with band energies (48 atoms, 6 k-points, bands at 1 k-point): 5.6 min on 32 vCPUs (Intel Xeon).", "Our DFT code, r²SCAN single point (48 atoms, 12 k-points): 7 s on 16 vCPUs (AMD EPYC).", "Our DFT code, HSE06 single point with band energies (48 atoms, 6 k-points, bands at 1 k-point): 4.8 min on 32 vCPUs (Intel Xeon).", "Our DFT code, r²SCAN single point with band energies (48 atoms, 30 k-points, bands at 4 k-points): 61 s on 16 vCPUs (Intel Xeon).", "Our DFT code, r²SCAN DFPT Γ-point phonons, permittivity and Born charges with their ground state (48 atoms, 24 k-points, further k-points of its own for the field's response): 38 min on 16 vCPUs (Intel Xeon).", "Our DFT code, r²SCAN DFPT Γ-point phonons with their ground state (48 atoms, 72 k-points): 70 min on 16 vCPUs (Intel Xeon).", "pydefect, finite-size charge corrections, 28 runs: 2 to 3 s each on 4 vCPUs, summing to 60 s.", "Its runs, timed or not, include those on the perfect crystal, and the semilocal search for the defect's structures."]}}